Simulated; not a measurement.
{"defect": "interstitial H", "place": "3.2 Å inside the electrode from interface 1", "stack": "amorphous HfO₂ between TiN(001) electrodes with 5.2 more O per nm²", "series": ["Interstitial H, in a stack of amorphous HfO₂ between TiN(001) electrodes with 5.2 more O per nm², by its depth", "Interstitial H inside the electrode, for amorphous HfO₂ between electrodes, by the electrode"], "model": "The clean cell has 301 atoms and an area of 116 Å², with sides of 10.8 and 10.8 Å. It repeats the electrode and the oxide with no vacuum, so it's a shorted capacitor with two interfaces, whose outer planes of metal are 20.0 Å apart. The electrode is 5 atomic planes of rock-salt TiN(001). It has r²SCAN's lattice. The oxide has 6 O atoms beyond its formula for each interface. So thin a glass lies partly in layers along the electrodes. In r²SCAN this glass's bands lie about 0.3 eV higher in its middle than near its faces, which a charged defect feels, and which the given edges average out. The learned potential PET-MAD melted the oxide and cooled it over 19 ps to its bulk's density, with springs that kept the electrode whole and the layers from mixing. r²SCAN took the lowest of 3 such stacks, tried 14 local disturbances on it (none of the last round lowered it by over 0.06 eV), and relaxed its atoms and period. It is one model, and a real interface has many structures. A barrier comes from a straight line through the oxide's inner potentials, extended towards the metal, though in a glass they can bend. ", "method": "Plane-wave PAW DFT, with waves that fade out about a cutoff of 510 eV and end at 561, a shifted 2×2×1 k-mesh and 0.2 eV of Gaussian smearing, extrapolated to none. The meta-GGA r²SCAN relaxed all the atoms. The screened hybrid HSE06, the meta-GGA LAK and the GGA PBEsol are single points on its structures. Each functional's last run had a search for lower electronic states, and a free spin unless a note says otherwise. A hybrid gives the oxide the widest gap of these, and is the least suited to the metal. The learned potential PET-MAD tried it in 14 voids of this region, and relaxed 26 more starts around the best. r²SCAN relaxed 5 of the resulting forms. Before r²SCAN's lowest form was chosen, another learned potential relaxed 64 distortions of the best so far, and r²SCAN relaxed 3 of the new forms that it gave. The lattice is the clean stack's. Every formation energy includes r²SCAN's step to a 4×4×1 mesh, which is +0.00 eV. The oxide's band edges are its bulk's in the same functional, lined up by the potential at its inner atoms. A glass's lie in the tails of its bands. The cell is neutral, so any charge on the defect comes from the electrodes, whose Fermi level sets it. Every value is for this cell's 8.6 × 10¹³ defects per cm², with no correction to a lone defect. Inside the oxide that density favours smaller charges, lowers a positive defect's levels and raises a negative one's. No value has vibrations or temperature.", "known_errors": "Against 10 measured barriers for electrons, in stacks with stoichiometric interfaces, HSE06 was 1.34 eV off on average (42% of their size), mostly too low. That failed our check, as it did no better between like cases than predicting no change. Against 8 measured barriers for electrons, in stacks with oxidised interfaces, HSE06 was 0.80 eV off on average (25% of their size), mostly too low. That failed our check, as it did no better between like cases than predicting no change. A defect's shift of the barrier had the measured sign in 9 of 9 cases in HSE06, as a median over sites, though 7 of those medians were under 0.1 eV. No formation energy or size of a shift was checked. Where this model's barriers differ from a real gate's, a defect inside the oxide can take another charge there, and its energy differs by about its charge times that. In r²SCAN, doubling the cell's area (at one k-point) lowered the formation energies of charged defects inside the oxide by 0.07 to 0.21 eV in HfO₂ (four cases, averaging 3.5% of their mean size) and by 0.4 to 0.5 eV in SiO₂ (three, 23%). It moved two in amorphous Al₂O₃ by −0.1 and +0.7 eV, the second of which had rebuilt the small cell's glass, and two at an interface by up to 0.06 eV. A harder search, from other random starts, agreed within 0.02 eV in 22 of 23 sampled cases, and lowered one O vacancy in a glass by 1.4 eV (23%). Both used only PET-MAD. Further starts from another learned potential lowered 5 of 50 cases by over 0.1 eV, by a median of 0.4 eV (19%) and up to 4.8, and the method says whether this case had those. No search annealed, so a lower form can still be missed, above all in a glass.", "conventions": "A formation energy exchanges atoms with H₂ molecules. Edges and peaks count from the Fermi level, and the near atoms' places from the defect, with z rising through the oxide from interface 1 to 2. The barrier runs from the Fermi level to the oxide's conduction edge. The bands' shift fades towards a far electrode because the two are shorted. The barrier's shift follows that of the bands back to the nearer interface, and a positive one raises the electrode's effective work function.", "formation_energy_eV": {"HSE06": 2.33, "LAK": 2.4, "r²SCAN": 2.32}, "shift_of_that_barrier_eV": {"HSE06": 0.0, "LAK": 0.0, "r²SCAN": 0.0, "PBEsol": 0.0}, "agreement_of_the_functionals": {"formation_energy": "the same sign in all, with a spread of 0.34 eV, or 15% of its mean size", "shift_of_the_barrier": "within 0.02 eV of zero in all, with a spread of 0.00 eV"}, "relaxed_structure": {"r²SCAN": {"bonds_angstrom": {"H302": {"Ti88": 1.78, "Ti100": 1.81}}, "largest_move_of_a_host_atom_angstrom": {"within 5 Å": 0.13, "beyond": 0.02}, "near_atoms_angstrom": {"H302": [0.0, 0.0, 0.0], "Ti88": [-0.79, -1.24, 1.01], "Ti76": [-1.23, 0.81, -1.04], "Ti58": [1.23, -0.83, -1.02], "Ti100": [0.78, 1.24, 1.06], "N68": [0.89, 1.31, -1.13], "N56": [-0.87, -1.35, -1.15], "N80": [1.33, -0.89, 1.17], "N98": [-1.32, 0.86, 1.2], "N108": [-0.82, -1.28, 3.06], "N69": [-1.65, 2.88, -1.04], "N120": [0.8, 1.24, 3.16], "Ti72": [0.42, 3.31, -1.03], "N75": [-3.31, 0.4, -1.08], "N90": [0.41, 3.29, 1.11], "Ti71": [2.91, 1.66, -1.02], "N53": [3.31, -0.43, -1.06]}}}, "other_minima_without_the_electronic_search": {"r²SCAN": [{"eV_higher": 0.05, "bonded_to": "four Ti"}]}, "electrons": {"HSE06": {"bader_charges": {"H302": -0.39, "Ti88": 1.89, "Ti76": 1.81, "Ti58": 1.81, "Ti100": 1.89}, "their_changes_from_the_clean_stack": {"Ti88": -0.04, "Ti76": -0.03, "Ti58": -0.02, "Ti100": -0.04}, "spin_on_the_near_atoms_muB": 0.0, "shift_of_the_oxide's_bands_eV_by_distance_from_that_interface": {"4 Å": 0.0, "7 Å": 0.0, "10 Å": 0.0, "13 Å": 0.0, "16 Å": -0.01}}, "LAK": {"bader_charges": {"H302": -0.42, "Ti88": 1.92, "Ti76": 1.84, "Ti58": 1.85, "Ti100": 1.92}, "their_changes_from_the_clean_stack": {"Ti88": -0.03, "Ti76": -0.03, "Ti58": -0.02, "Ti100": -0.03}, "spin_on_the_near_atoms_muB": 0.0, "shift_of_the_oxide's_bands_eV_by_distance_from_that_interface": {"4 Å": 0.0, "7 Å": 0.0, "10 Å": 0.0, "13 Å": 0.0, "16 Å": 0.0}}, "r²SCAN": {"bader_charges": {"H302": -0.39, "Ti88": 1.85, "Ti76": 1.78, "Ti58": 1.78, "Ti100": 1.85}, "their_changes_from_the_clean_stack": {"Ti88": -0.03, "Ti76": -0.03, "Ti58": -0.02, "Ti100": -0.04}, "spin_on_the_near_atoms_muB": 0.0, "shift_of_the_oxide's_bands_eV_by_distance_from_that_interface": {"4 Å": 0.0, "7 Å": 0.0, "10 Å": 0.0, "13 Å": 0.0, "16 Å": 0.0}}, "PBEsol": {"bader_charges": {"H302": -0.34, "Ti88": 1.74, "Ti76": 1.68, "Ti58": 1.68, "Ti100": 1.74}, "their_changes_from_the_clean_stack": {"Ti88": -0.04, "Ti76": -0.03, "Ti58": -0.02, "Ti100": -0.04}, "spin_on_the_near_atoms_muB": 0.0, "shift_of_the_oxide's_bands_eV_by_distance_from_that_interface": {"4 Å": 0.0, "7 Å": 0.0, "10 Å": 0.0, "13 Å": 0.0, "16 Å": 0.0}}}, "run_times": ["survey of an interstitial's places with the learned potential PET-MAD (302 atoms): 107 s on 16 vCPUs (AMD EPYC).", "search of the defect's forms with the learned potential PET-MAD (302 atoms): 218 s on 16 vCPUs (AMD EPYC).", "relaxation with r²SCAN, 9 runs (301 to 302 atoms): 154 to 872 s each on 16 vCPUs (AMD EPYC, Intel Xeon).", "single point with r²SCAN, 4 runs (301 to 302 atoms): 286 to 2,193 s each on 32 vCPUs (AMD EPYC, Intel Xeon).", "relaxations with a learned potential, and not DFT (302 atoms): 15 s on one shared H100.", "single point with HSE06, 2 runs (301 to 302 atoms): 254 to 276 s each on one H200.", "single point with LAK, 2 runs (301 to 302 atoms): 704 to 1,859 s each on 32 vCPUs (AMD EPYC, Intel Xeon).", "single point with PBEsol, 2 runs (301 to 302 atoms): 631 to 698 s each on 32 vCPUs (AMD EPYC)."]}